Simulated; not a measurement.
{"formula": "Y2Au3Zn", "space_group": "Fmmm", "property": "optical response and colour of a metal", "method": {"name": "r²SCAN", "program": "dft", "known_error": "In our tests on 21 metals, its reflectance near 633 nm missed the measured one by 4 percentage points in the median, but by 19 to 28 in copper, TiN and AuAl₂, and in an earlier test by 38 in VN."}, "notes": ["The spectrum is that of independent particles, without local fields or spin–orbit coupling. The free electrons' damping isn't calculated, but taken as 0.1 eV. The transitions between bands are smeared by 0.1 eV, and their lifetimes, which would smooth peaks and dips, are left out.", "A reflectance is a flat surface's at normal incidence, and the colour is that of its mirror reflection in daylight. They and ε are means over polarisations. The film is free-standing and has that mean ε, and the sunlight is AM1.5G. The sphere is far smaller than the wavelength, and a value for a range is a mean over photon energy. The dip is the lowest clear local minimum from 390 to 750 nm, and its place is only rough.", "r²SCAN puts the filled d bands of Au too high, so any transitions from them begin too low, in a true metal by some tenths of an eV.", "The lowest plasmon is taken as the first energy at which ε₁ rises through zero with an ε₂ under 2, or under 5 if that zero is sharp. The strongest peak of energy loss can lie far higher. Over 8 eV ε₁ often grazes zero, so the plasmon can be many eV wide, and another zero could have counted. Its energy hasn't been tested against measurement."], "values": {"unscreened_plasma_energy_of_free_electrons_eV": 4.78, "least_unscreened_plasma_energy_over_polarisations_eV": 4.24, "polarisation_of_plasmon_and_onset": "along c", "lowest_plasmon_eV": 12.3, "interband_onset_eV": null, "reflectance_percent": {"450 nm": 43, "550 nm": 65, "633 nm": 65, "650 nm": 65}, "permittivity_at_633_nm": {"ε1": -8.6, "ε2": 12}, "dip_in_reflectance": {"wavelength_nm": 400, "reflectance_percent": 30}, "interband_ε2": {"0.5 eV": 68, "0.75 eV": 53, "1 eV": 36, "1.25 eV": 22, "1.5 eV": 15, "2 eV": 11, "3 eV": 5.4, "5 eV": 6.1}, "plasmonic_quality_−ε1/ε2_at_633_nm": 0.72, "colour_CIELAB": {"L*": 84, "a*": -6, "b*": 18, "C*": 19}, "sunlight_absorbed_by_an_opaque_piece_percent": 33, "daylight_through_a_10_nm_film_percent": 41, "width_of_hyperbolic_range_eV": 0.0, "absorption_of_a_small_sphere_in_water_um2_per_um3": {"400 to 700 nm": 33, "700 to 1350 nm": 5.0}, "mean_interband_ε2_from_800_to_2500_nm": 37}, "structure": {"cell": {"a": 6.915, "b": 9.191, "c": 15.906}, "sites": [["Y", "8f", 0.25, 0.25, 0.25], ["Y", "8g", 0.2468, 0, 0], ["Au", "8i", 0, 0, 0.1723], ["Au", "16m", 0, 0.2394, 0.4136], ["Zn", "8i", 0, 0, 0.3329]], "relaxed_in": "r²SCAN", "starting_structure": "a calculated one from the Alexandria database"}, "ground_state": {"method": "r²SCAN", "program": "dft", "energy_above_hull_meV_per_atom": 36, "magnetic_order": "none"}, "notes_on_the_results": {"notes": ["The free electrons' plasma energy is 4.78 eV (4.2 along a, 4.9 along b and 5.2 along c). The plasmon is given for light polarised along c, where the crystal conducts best. That polarisation's ε₁ first rises through zero at 2.96 eV, but with an ε₂ of 4.0 that is too damped to count as a plasmon. With such a loss a zero counts only if its width is under a fifth of its energy, and this one's width is 0.90 eV. The lowest zero that is sharp, or has little loss, is the plasmon at 12.30 eV.", "Up to 8 eV, the mean ε₂ of the transitions between bands has local peaks of 7.3 at 4.2 eV and 9.6 at 5.8 eV. For light polarised along c, the ε₂ of the transitions between bands is already over 1 at 0.3 eV, the lowest energy that is looked at, so no onset is given. A clear window, in which it stays under 1 just above the plasmon, is looked for only where the plasmon lies under 5 eV.", "At 633 nm, by axis, ε is −2.8 + 14i along a, −11 + 11i along b and −12 + 11i along c. Depending on the polarisation, it reflects 53% along a, 70% along b and 71% along c, a contrast of 18 points.", "Between 0.5 and 5 eV, a small sphere of it in water absorbs with its most prominent peak at 2.67 eV, where its cross-section for each volume is 58 μm² per μm³ and ε is −2.9 + 3.9i for the polarisation that absorbs most. The sphere's plasmon needs ε₁ near −3.5 and a small ε₂.", "From 4.49 eV to 5.76 eV, ε₁ is negative for one polarisation and positive for another, and that is the widest of several such stretches. But to count as hyperbolic it has to be larger in size than ε₂ in both, and no such range is 0.05 eV wide. Within that stretch it comes nearest at 5.69 eV, where ε is −0.65 + 5.3i along a, 1.4 + 11i along b and 1.3 + 11i along c."]}, "run_times": {"this_property": ["r²SCAN single point with independent-particle optics (12 atoms, 240 k-points, 120-point k-mesh for the optics, 186 bands, k·p interpolation between the k-points): 2.8 min on 4 vCPUs (Intel Xeon)."]}}